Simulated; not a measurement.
{"material": "monolayer HfS₂ on Au(100)", "family": "contacts to monolayer semiconductors", "design": {"channel": "HfS2", "contact": "Au", "face": "(100)"}, "system": "monolayer HfS₂ on Au(100)", "channel": "HfS₂", "contact": "Au", "contact_structure": "fcc", "contact_face": "(100)", "method": "One unstrained sheet on a slab of the contact, relaxed in r²SCAN+rVV10 by our DFT code, with 0.1 eV of Gaussian smearing, from a structure that the learned potential PET-MAD had chosen and relaxed. The free sheet's HSE06 band edges, with spin–orbit shifts from r²SCAN in VASP, are placed by the electrostatic potential at the sheet's innermost atoms. The values are the cells' weighted mean.", "check_against_measurements": {"summary": "Against published spectra of 18 monolayers on clean conductors (such as those of Bruix et al.), hole barriers were 0.20 eV off (root mean square, and 0.64 at worst), and the change from one channel to another 0.13 eV off, while three monolayer transistors' electron barriers (Xing et al. and Liu et al.) were 0.16 to 0.63 eV under the calculated ones. The change from one contact to another is much less sure: in those spectra it was 0.23 eV off, no better than predicting no change (0.20), and in devices, mostly of thicker flakes that were calculated as one sheet, it was 0.34 eV off against 0.42, a gain that rests on one laboratory's series, with only 5 of 14 large calculated changes measured at half their size or more. One more measured contact gave no result, as its relaxation didn't settle. A later comparison, with one spectrum each of MoSSe, WSSe, PtTe₂, phosphorene, arsenene and PbI₂ (such as that of Sakano et al.), was worse: their hole barriers were 0.38 eV off (0.73 for phosphorene), and a change of channel 0.41 eV, against 0.73 for predicting none. Beyond those, only the dichalcogenides of Mo and W, PtSe₂, InSe and GaSe were compared. The other properties, the metallic compounds and most of the other contacts weren't.", "properties": {"electron barrier": {"bar": "missed, with an error of 0.23 eV in a change of contact in spectra, against 0.20 for predicting no change, though it met the bar in devices and, over all the spectra, for a change of channel", "least_change_taken_as_resolved": "0.45 eV"}, "hole barrier": {"bar": "missed, with an error of 0.23 eV in a change of contact in spectra, against 0.20 for predicting no change, though it met the bar in devices and, over all the spectra, for a change of channel", "least_change_taken_as_resolved": "0.45 eV"}}, "failed": {"a barrier's change between two contacts, against spectra": "an error in a change of 0.23 eV, against a bar of 0.40 and 0.20 for predicting no change, though it beat that against devices"}}, "limits": "This is an ideal, clean and static contact to an undoped sheet, unlike a metal that is evaporated straight onto one. The free sheet's edges are moved rigidly, which leaves out the contact's screening of the gap and the mixing of their states. Barriers read from transistors can be far lower. Only pure Fe, Co and Ni have spin, and no charge density wave is looked for, though a contact's free top layer can relax into one. The sheet can shift one thin slab's work function by up to about 0.3 eV.", "caution": "Some of these results are doubtful; see the notes after them.", "definitions": "The electron barrier is the sheet's conduction edge less the Fermi level, and the hole barrier the Fermi level less its valence edge. The spacing is between the two facing planes of atoms. The work of separation parts the two without letting either relax.", "free_sheet": {"structure": "1T", "lattice_A": [3.633, 3.633], "ionisation_energy_eV": 6.946, "electron_affinity_eV": 4.893}, "values": {"electron_barrier_eV": 0.326, "hole_barrier_eV": 1.727, "work_function_of_slab_underside_eV": 5.17, "vacuum_level_change_on_adding_sheet_eV": -0.037, "rigid_work_of_separation_J_per_m2": 0.631, "spacing_between_outer_planes_A": 2.632}, "cells": [{"contact_thickness": "5 planes", "contact_strains": [0.0108, -0.0213], "area_A2": 182.91, "weight": 0.5, "values": {"electron_barrier_eV": 0.326, "hole_barrier_eV": 1.727, "work_function_of_slab_underside_eV": 5.152, "vacuum_level_change_on_adding_sheet_eV": -0.021, "rigid_work_of_separation_J_per_m2": 0.634, "spacing_between_outer_planes_A": 2.634}, "largest_force_eV_per_A": 0.027, "structure_from_learned_potential": {"cell_A": [[-3.633, 12.586, 0.0], [-14.533, 0.0, 0.0], [0.0, 0.0, 27.967]], "symbols": ["Hf", "S", "S", "Hf", "S", "S", "Hf", "S", "S", "Hf", "S", "S", "Hf", "S", "S", "Hf", "S", "S", "Hf", "S", "S", "Hf", "S", "S", "Hf", "S", "S", "Hf", "S", "S", "Hf", "S", "S", "Hf", "S", "S", "Hf", "S", "S", "Hf", "S", "S", "Hf", "S", "S", "Hf", "S", "S", "Au", "Au", "Au", "Au", "Au", "Au", "Au", "Au", "Au", "Au", "Au", "Au", "Au", "Au", "Au", "Au", "Au", "Au", "Au", "Au", "Au", "Au", "Au", "Au", "Au", "Au", "Au", "Au", "Au", "Au", "Au", "Au", "Au", "Au", "Au", "Au", "Au", "Au", "Au", "Au", "Au", "Au", "Au", "Au", "Au", "Au", "Au", "Au", "Au", "Au", "Au", "Au", "Au", "Au", "Au", "Au", "Au", "Au", "Au", "Au", "Au", "Au", "Au", "Au", "Au", "Au", "Au", "Au", "Au", "Au", "Au", "Au", "Au", "Au", "Au", "Au", "Au", "Au", "Au", "Au", "Au", "Au", "Au", "Au", "Au", "Au", "Au", "Au", "Au", "Au", "Au", "Au", "Au", "Au", "Au", "Au", "Au", "Au", "Au", "Au", "Au", "Au", "Au", "Au", "Au", "Au", "Au", "Au", "Au", "Au"], "positions_A": [[-22.736, 8.447, 19.548], [-22.728, 10.551, 20.953], [-20.942, 9.52, 18.057], [-24.545, 11.583, 19.516], [-24.558, 13.68, 20.945], [-22.734, 12.671, 18.072], [-26.36, 14.724, 19.495], [-26.37, 16.808, 20.948], [-24.521, 15.806, 18.078], [-28.178, 17.865, 19.519], [-28.172, 19.951, 20.964], [-26.341, 18.933, 18.074], [-19.107, 8.459, 19.516], [-19.108, 10.547, 20.955], [-17.291, 9.497, 18.048], [-20.916, 11.606, 19.524], [-20.909, 13.692, 20.965], [-19.075, 12.637, 18.057], [-22.732, 14.746, 19.553], [-22.719, 16.846, 20.968], [-20.902, 15.784, 18.057], [-24.553, 17.89, 19.56], [-24.538, 19.995, 20.962], [-22.749, 18.946, 18.054], [-15.47, 8.426, 19.508], [-15.457, 10.515, 20.949], [-13.621, 9.444, 18.059], [-17.277, 11.568, 19.542], [-17.264, 13.678, 20.946], [-15.453, 12.58, 18.043], [-19.093, 14.723, 19.543], [-19.092, 16.838, 20.934], [-17.299, 15.745, 18.029], [-20.92, 17.886, 19.526], [-20.924, 19.988, 20.94], [-19.132, 18.923, 18.026], [-11.822, 8.416, 19.549], [-11.816, 10.52, 20.956], [-10.01, 9.468, 18.067], [-13.633, 11.553, 19.529], [-13.642, 13.667, 20.926], [-11.838, 12.606, 18.05], [-15.455, 14.707, 19.496], [-15.479, 16.809, 20.916], [-13.654, 15.766, 18.048], [-17.285, 17.866, 19.48], [-17.296, 19.948, 20.934], [-15.452, 18.913, 18.061], [-0.026, 0.014, 15.413], [-1.792, 6.289, 15.411], [-2.329, 3.416, 15.464], [-2.833, 0.541, 15.353], [-4.12, 9.7, 15.371], [-4.616, 6.824, 15.467], [-5.15, 3.97, 15.372], [-5.621, 1.113, 15.397], [-6.917, 10.25, 15.438], [-7.443, 7.408, 15.388], [-7.948, 4.566, 15.374], [-8.395, 1.731, 15.39], [-9.715, 10.857, 15.393], [-10.262, 8.02, 15.382], [-10.723, 5.184, 15.401], [-11.196, 2.322, 15.373], [-12.539, 11.467, 15.383], [-13.062, 8.624, 15.428], [-13.511, 5.756, 15.361], [-14.024, 2.878, 15.454], [-15.37, 12.052, 15.464], [-15.854, 9.189, 15.373], [-12.882, 1.144, 13.33], [-14.698, 7.437, 13.33], [-15.194, 4.577, 13.33], [-1.156, 1.716, 13.33], [-17.01, 10.87, 13.33], [-2.973, 8.009, 13.33], [-3.468, 5.149, 13.33], [-3.964, 2.288, 13.33], [-5.285, 11.442, 13.33], [-5.78, 8.581, 13.33], [-6.276, 5.721, 13.33], [-6.771, 2.86, 13.33], [-8.092, 12.014, 13.33], [-8.588, 9.153, 13.33], [-9.083, 6.293, 13.33], [-9.578, 3.432, 13.33], [-7.266, 0.0, 13.33], [-11.395, 9.726, 13.33], [-11.891, 6.865, 13.33], [-12.386, 4.005, 13.33], [-10.074, 0.572, 13.33], [-14.203, 10.298, 13.33], [-11.23, 2.288, 11.215], [-13.047, 8.581, 11.215], [-13.542, 5.721, 11.215], [-14.038, 2.86, 11.215], [-15.359, 12.014, 11.215], [-15.854, 9.153, 11.215], [-16.35, 6.293, 11.215], [-2.312, 3.432, 11.215], [-14.533, 0.0, 11.215], [-4.129, 9.726, 11.215], [-4.624, 6.865, 11.215], [-5.12, 4.005, 11.215], [-2.808, 0.572, 11.215], [-6.936, 10.298, 11.215], [-7.432, 7.437, 11.215], [-7.927, 4.577, 11.215], [-5.615, 1.144, 11.215], [-9.744, 10.87, 11.215], [-10.239, 8.009, 11.215], [-10.735, 5.149, 11.215], [-8.422, 1.716, 11.215], [-12.551, 11.442, 11.215], [-9.578, 3.432, 9.09], [-11.395, 9.726, 9.09], [-11.891, 6.865, 9.09], [-12.386, 4.005, 9.09], [-10.074, 0.572, 9.09], [-14.203, 10.298, 9.09], [-14.698, 7.437, 9.09], [-15.194, 4.577, 9.09], [-12.882, 1.144, 9.09], [-17.01, 10.87, 9.09], [-2.973, 8.009, 9.09], [-3.468, 5.149, 9.09], [-1.156, 1.716, 9.09], [-5.285, 11.442, 9.09], [-5.78, 8.581, 9.09], [-6.276, 5.721, 9.09], [-3.964, 2.288, 9.09], [-8.092, 12.014, 9.09], [-8.588, 9.153, 9.09], [-9.083, 6.293, 9.09], [-6.771, 2.86, 9.09], [-7.266, 0.0, 9.09], [-7.927, 4.577, 7.0], [-9.744, 10.87, 7.0], [-10.239, 8.009, 7.0], [-10.735, 5.149, 7.0], [-8.422, 1.716, 7.0], [-12.551, 11.442, 7.0], [-13.047, 8.581, 7.0], [-13.542, 5.721, 7.0], [-11.23, 2.288, 7.0], [-15.359, 12.014, 7.0], [-15.854, 9.153, 7.0], [-1.817, 6.293, 7.0], [-14.038, 2.86, 7.0], [0.0, 0.0, 7.0], [-4.129, 9.726, 7.0], [-4.624, 6.865, 7.0], [-2.312, 3.432, 7.0], [-2.808, 0.572, 7.0], [-6.936, 10.298, 7.0], [-7.432, 7.437, 7.0], [-5.12, 4.005, 7.0], [-5.615, 1.144, 7.0]]}, "structure_after_dft": {"cell_A": [[-3.633, 12.586, 0.0], [-14.533, 0.0, 0.0], [0.0, 0.0, 27.967]], "symbols": ["Hf", "S", "S", "Hf", "S", "S", "Hf", "S", "S", "Hf", "S", "S", "Hf", "S", "S", "Hf", "S", "S", "Hf", "S", "S", "Hf", "S", "S", "Hf", "S", "S", "Hf", "S", "S", "Hf", "S", "S", "Hf", "S", "S", "Hf", "S", "S", "Hf", "S", "S", "Hf", "S", "S", "Hf", "S", "S", "Au", "Au", "Au", "Au", "Au", "Au", "Au", "Au", "Au", "Au", "Au", "Au", "Au", "Au", "Au", "Au", "Au", "Au", "Au", "Au", "Au", "Au", "Au", "Au", "Au", "Au", "Au", "Au", "Au", "Au", "Au", "Au", "Au", "Au", "Au", "Au", "Au", "Au", "Au", "Au", "Au", "Au", "Au", "Au", "Au", "Au", "Au", "Au", "Au", "Au", "Au", "Au", "Au", "Au", "Au", "Au", "Au", "Au", "Au", "Au", "Au", "Au", "Au", "Au", "Au", "Au", "Au", "Au", "Au", "Au", "Au", "Au", "Au", "Au", "Au", "Au", "Au", "Au", "Au", "Au", "Au", "Au", "Au", "Au", "Au", "Au", "Au", "Au", "Au", "Au", "Au", "Au", "Au", "Au", "Au", "Au", "Au", "Au", "Au", "Au", "Au", "Au", "Au", "Au", "Au", "Au", "Au", "Au", "Au", "Au"], "positions_A": [[-22.736, 8.451, 19.496], [-22.727, 10.554, 20.902], [-20.943, 9.523, 18.0], [-24.55, 11.586, 19.471], [-24.557, 13.685, 20.894], [-22.738, 12.67, 18.021], [-26.366, 14.724, 19.442], [-26.37, 16.812, 20.889], [-24.523, 15.807, 18.023], [-28.183, 17.865, 19.457], [-28.178, 19.953, 20.899], [-26.338, 18.938, 18.019], [-19.097, 8.451, 19.451], [-19.1, 10.544, 20.891], [-17.289, 9.502, 17.984], [-20.91, 11.598, 19.466], [-20.905, 13.693, 20.903], [-19.076, 12.642, 17.998], [-22.729, 14.743, 19.497], [-22.719, 16.848, 20.908], [-20.905, 15.787, 17.999], [-24.551, 17.892, 19.503], [-24.535, 19.998, 20.903], [-22.746, 18.946, 17.994], [-15.46, 8.418, 19.437], [-15.454, 10.511, 20.879], [-13.62, 9.443, 17.984], [-17.271, 11.569, 19.478], [-17.264, 13.681, 20.882], [-15.455, 12.581, 17.976], [-19.09, 14.726, 19.48], [-19.087, 16.842, 20.871], [-17.297, 15.745, 17.961], [-20.914, 17.883, 19.466], [-20.917, 19.99, 20.875], [-19.13, 18.922, 17.96], [-11.83, 8.42, 19.476], [-11.827, 10.52, 20.891], [-10.002, 9.475, 18.011], [-13.644, 11.561, 19.457], [-13.647, 13.667, 20.864], [-11.83, 12.608, 17.992], [-15.462, 14.706, 19.427], [-15.477, 16.806, 20.854], [-13.649, 15.764, 17.984], [-17.28, 17.855, 19.409], [-17.291, 19.943, 20.863], [-15.447, 18.909, 17.989], [-0.039, 0.0, 15.384], [-1.78, 6.289, 15.384], [-2.343, 3.411, 15.401], [-2.83, 0.536, 15.318], [-4.114, 9.7, 15.338], [-4.619, 6.822, 15.405], [-5.159, 3.966, 15.339], [-5.61, 1.11, 15.349], [-6.912, 10.246, 15.395], [-7.455, 7.404, 15.353], [-7.945, 4.568, 15.328], [-8.397, 1.727, 15.343], [-9.729, 10.855, 15.351], [-10.258, 8.026, 15.337], [-10.728, 5.182, 15.35], [-11.195, 2.327, 15.346], [-12.54, 11.478, 15.348], [-13.063, 8.636, 15.386], [-13.513, 5.752, 15.327], [-14.019, 2.885, 15.391], [-15.371, 12.063, 15.396], [-15.859, 9.171, 15.335], [-12.882, 1.144, 13.308], [-14.698, 7.437, 13.308], [-15.194, 4.577, 13.308], [-1.156, 1.716, 13.308], [-17.01, 10.87, 13.308], [-2.973, 8.009, 13.308], [-3.468, 5.149, 13.308], [-3.964, 2.288, 13.308], [-5.285, 11.442, 13.308], [-5.78, 8.581, 13.308], [-6.276, 5.721, 13.308], [-6.771, 2.86, 13.308], [-8.092, 12.014, 13.308], [-8.588, 9.153, 13.308], [-9.083, 6.293, 13.308], [-9.578, 3.432, 13.308], [-7.266, 0.0, 13.308], [-11.395, 9.726, 13.308], [-11.891, 6.865, 13.308], [-12.386, 4.005, 13.308], [-10.074, 0.572, 13.308], [-14.203, 10.298, 13.308], [-11.23, 2.288, 11.231], [-13.047, 8.581, 11.231], [-13.542, 5.721, 11.231], [-14.038, 2.86, 11.231], [-15.359, 12.014, 11.231], [-15.854, 9.153, 11.231], [-16.35, 6.293, 11.231], [-2.312, 3.432, 11.231], [-14.533, 0.0, 11.231], [-4.129, 9.726, 11.231], [-4.624, 6.865, 11.231], [-5.12, 4.005, 11.231], [-2.808, 0.572, 11.231], [-6.936, 10.298, 11.231], [-7.432, 7.437, 11.231], [-7.927, 4.577, 11.231], [-5.615, 1.144, 11.231], [-9.744, 10.87, 11.231], [-10.239, 8.009, 11.231], [-10.735, 5.149, 11.231], [-8.422, 1.716, 11.231], [-12.551, 11.442, 11.231], [-9.578, 3.432, 9.157], [-11.395, 9.726, 9.157], [-11.891, 6.865, 9.157], [-12.386, 4.005, 9.157], [-10.074, 0.572, 9.157], [-14.203, 10.298, 9.157], [-14.698, 7.437, 9.157], [-15.194, 4.577, 9.157], [-12.882, 1.144, 9.157], [-17.01, 10.87, 9.157], [-2.973, 8.009, 9.157], [-3.468, 5.149, 9.157], [-1.156, 1.716, 9.157], [-5.285, 11.442, 9.157], [-5.78, 8.581, 9.157], [-6.276, 5.721, 9.157], [-3.964, 2.288, 9.157], [-8.092, 12.014, 9.157], [-8.588, 9.153, 9.157], [-9.083, 6.293, 9.157], [-6.771, 2.86, 9.157], [-7.266, 0.0, 9.157], [-7.927, 4.577, 7.111], [-9.744, 10.87, 7.111], [-10.239, 8.009, 7.111], [-10.735, 5.149, 7.111], [-8.422, 1.716, 7.111], [-12.551, 11.442, 7.111], [-13.047, 8.581, 7.111], [-13.542, 5.721, 7.111], [-11.23, 2.288, 7.111], [-15.359, 12.014, 7.111], [-15.854, 9.153, 7.111], [-1.817, 6.293, 7.111], [-14.038, 2.86, 7.111], [0.0, 0.0, 7.111], [-4.129, 9.726, 7.111], [-4.624, 6.865, 7.111], [-2.312, 3.432, 7.111], [-2.808, 0.572, 7.111], [-6.936, 10.298, 7.111], [-7.432, 7.437, 7.111], [-5.12, 4.005, 7.111], [-5.615, 1.144, 7.111]]}}, {"contact_thickness": "6 planes", "contact_strains": [0.0108, -0.0213], "area_A2": 182.91, "weight": 0.5, "values": {"electron_barrier_eV": 0.325, "hole_barrier_eV": 1.728, "work_function_of_slab_underside_eV": 5.189, "vacuum_level_change_on_adding_sheet_eV": -0.052, "rigid_work_of_separation_J_per_m2": 0.628, "spacing_between_outer_planes_A": 2.631}, "largest_force_eV_per_A": 0.029, "structure_from_learned_potential": {"cell_A": [[-3.633, 12.586, 0.0], [-14.533, 0.0, 0.0], [0.0, 0.0, 30.088]], "symbols": ["Hf", "S", "S", "Hf", "S", "S", "Hf", "S", "S", "Hf", "S", "S", "Hf", "S", "S", "Hf", "S", "S", "Hf", "S", "S", "Hf", "S", "S", "Hf", "S", "S", "Hf", "S", "S", "Hf", "S", "S", "Hf", "S", "S", "Hf", "S", "S", "Hf", "S", "S", "Hf", "S", "S", "Hf", "S", "S", "Au", "Au", "Au", "Au", "Au", "Au", "Au", "Au", "Au", "Au", "Au", "Au", "Au", "Au", "Au", "Au", "Au", "Au", "Au", "Au", "Au", "Au", "Au", "Au", "Au", "Au", "Au", "Au", "Au", "Au", "Au", "Au", "Au", "Au", "Au", "Au", "Au", "Au", "Au", "Au", "Au", "Au", "Au", "Au", "Au", "Au", "Au", "Au", "Au", "Au", "Au", "Au", "Au", "Au", "Au", "Au", "Au", "Au", "Au", "Au", "Au", "Au", "Au", "Au", "Au", "Au", "Au", "Au", "Au", "Au", "Au", "Au", "Au", "Au", "Au", "Au", "Au", "Au", "Au", "Au", "Au", "Au", "Au", "Au", "Au", "Au", "Au", "Au", "Au", "Au", "Au", "Au", "Au", "Au", "Au", "Au", "Au", "Au", "Au", "Au", "Au", "Au", "Au", "Au", "Au", "Au", "Au", "Au", "Au", "Au", "Au", "Au", "Au", "Au", "Au", "Au", "Au", "Au", "Au", "Au", "Au", "Au", "Au", "Au", "Au", "Au", "Au", "Au", "Au", "Au", "Au", "Au"], "positions_A": [[-22.734, 8.448, 21.668], [-22.727, 10.553, 23.073], [-20.942, 9.522, 20.177], [-24.543, 11.584, 21.634], [-24.557, 13.68, 23.064], [-22.732, 12.674, 20.192], [-26.358, 14.723, 21.612], [-26.369, 16.806, 23.067], [-24.519, 15.809, 20.198], [-28.176, 17.864, 21.637], [-28.17, 19.95, 23.084], [-26.339, 18.934, 20.195], [-19.106, 8.461, 21.634], [-19.107, 10.548, 23.074], [-17.29, 9.497, 20.167], [-20.915, 11.608, 21.643], [-20.908, 13.693, 23.086], [-19.074, 12.638, 20.177], [-22.731, 14.748, 21.674], [-22.717, 16.848, 23.088], [-20.902, 15.785, 20.178], [-24.552, 17.892, 21.681], [-24.536, 19.997, 23.083], [-22.749, 18.946, 20.174], [-15.469, 8.425, 21.625], [-15.455, 10.513, 23.068], [-13.618, 9.443, 20.178], [-17.276, 11.568, 21.661], [-17.261, 13.678, 23.065], [-15.451, 12.578, 20.161], [-19.091, 14.723, 21.662], [-19.09, 16.839, 23.052], [-17.298, 15.743, 20.146], [-20.918, 17.887, 21.644], [-20.924, 19.989, 23.057], [-19.132, 18.923, 20.143], [-11.821, 8.414, 21.669], [-11.814, 10.519, 23.076], [-10.009, 9.467, 20.187], [-13.631, 11.551, 21.647], [-13.64, 13.666, 23.042], [-11.836, 12.605, 20.168], [-15.453, 14.706, 21.612], [-15.479, 16.808, 23.031], [-13.652, 15.766, 20.165], [-17.284, 17.865, 21.595], [-17.296, 19.946, 23.05], [-15.449, 18.913, 20.179], [-0.028, 0.015, 17.527], [-1.792, 6.288, 17.525], [-2.33, 3.414, 17.579], [-2.834, 0.539, 17.469], [-4.121, 9.698, 17.486], [-4.616, 6.821, 17.583], [-5.151, 3.967, 17.487], [-5.622, 1.11, 17.513], [-6.916, 10.246, 17.554], [-7.444, 7.405, 17.503], [-7.949, 4.565, 17.49], [-8.394, 1.731, 17.506], [-9.714, 10.855, 17.508], [-10.263, 8.021, 17.497], [-10.724, 5.185, 17.516], [-11.196, 2.323, 17.488], [-12.539, 11.468, 17.497], [-13.064, 8.626, 17.543], [-13.511, 5.757, 17.476], [-14.025, 2.879, 17.568], [-15.371, 12.054, 17.579], [-15.855, 9.191, 17.488], [-12.882, 1.144, 15.447], [-14.698, 7.437, 15.447], [-15.194, 4.577, 15.447], [-1.156, 1.716, 15.447], [-17.01, 10.87, 15.447], [-2.973, 8.009, 15.447], [-3.468, 5.149, 15.447], [-3.964, 2.288, 15.447], [-5.285, 11.442, 15.447], [-5.78, 8.581, 15.447], [-6.276, 5.721, 15.447], [-6.771, 2.86, 15.447], [-8.092, 12.014, 15.447], [-8.588, 9.153, 15.447], [-9.083, 6.293, 15.447], [-9.578, 3.432, 15.447], [-7.266, 0.0, 15.447], [-11.395, 9.726, 15.447], [-11.891, 6.865, 15.447], [-12.386, 4.005, 15.447], [-10.074, 0.572, 15.447], [-14.203, 10.298, 15.447], [-11.23, 2.288, 13.33], [-13.047, 8.581, 13.33], [-13.542, 5.721, 13.33], [-14.038, 2.86, 13.33], [-15.359, 12.014, 13.33], [-15.854, 9.153, 13.33], [-16.35, 6.293, 13.33], [-2.312, 3.432, 13.33], [-14.533, 0.0, 13.33], [-4.129, 9.726, 13.33], [-4.624, 6.865, 13.33], [-5.12, 4.005, 13.33], [-2.808, 0.572, 13.33], [-6.936, 10.298, 13.33], [-7.432, 7.437, 13.33], [-7.927, 4.577, 13.33], [-5.615, 1.144, 13.33], [-9.744, 10.87, 13.33], [-10.239, 8.009, 13.33], [-10.735, 5.149, 13.33], [-8.422, 1.716, 13.33], [-12.551, 11.442, 13.33], [-9.578, 3.432, 11.212], [-11.395, 9.726, 11.212], [-11.891, 6.865, 11.212], [-12.386, 4.005, 11.212], [-10.074, 0.572, 11.212], [-14.203, 10.298, 11.212], [-14.698, 7.437, 11.212], [-15.194, 4.577, 11.212], [-12.882, 1.144, 11.212], [-17.01, 10.87, 11.212], [-2.973, 8.009, 11.212], [-3.468, 5.149, 11.212], [-1.156, 1.716, 11.212], [-5.285, 11.442, 11.212], [-5.78, 8.581, 11.212], [-6.276, 5.721, 11.212], [-3.964, 2.288, 11.212], [-8.092, 12.014, 11.212], [-8.588, 9.153, 11.212], [-9.083, 6.293, 11.212], [-6.771, 2.86, 11.212], [-7.266, 0.0, 11.212], [-7.927, 4.577, 9.09], [-9.744, 10.87, 9.09], [-10.239, 8.009, 9.09], [-10.735, 5.149, 9.09], [-8.422, 1.716, 9.09], [-12.551, 11.442, 9.09], [-13.047, 8.581, 9.09], [-13.542, 5.721, 9.09], [-11.23, 2.288, 9.09], [-15.359, 12.014, 9.09], [-15.854, 9.153, 9.09], [-1.817, 6.293, 9.09], [-14.038, 2.86, 9.09], [0.0, 0.0, 9.09], [-4.129, 9.726, 9.09], [-4.624, 6.865, 9.09], [-2.312, 3.432, 9.09], [-2.808, 0.572, 9.09], [-6.936, 10.298, 9.09], [-7.432, 7.437, 9.09], [-5.12, 4.005, 9.09], [-5.615, 1.144, 9.09], [-6.276, 5.721, 7.0], [-8.092, 12.014, 7.0], [-8.588, 9.153, 7.0], [-9.083, 6.293, 7.0], [-6.771, 2.86, 7.0], [-7.266, 0.0, 7.0], [-11.395, 9.726, 7.0], [-11.891, 6.865, 7.0], [-9.578, 3.432, 7.0], [-10.074, 0.572, 7.0], [-14.203, 10.298, 7.0], [-14.698, 7.437, 7.0], [-12.386, 4.005, 7.0], [-12.882, 1.144, 7.0], [-17.01, 10.87, 7.0], [-2.973, 8.009, 7.0], [-15.194, 4.577, 7.0], [-1.156, 1.716, 7.0], [-5.285, 11.442, 7.0], [-5.78, 8.581, 7.0], [-3.468, 5.149, 7.0], [-3.964, 2.288, 7.0]]}, "structure_after_dft": {"cell_A": [[-3.633, 12.586, 0.0], [-14.533, 0.0, 0.0], [0.0, 0.0, 30.088]], "symbols": ["Hf", "S", "S", "Hf", "S", "S", "Hf", "S", "S", "Hf", "S", "S", "Hf", "S", "S", "Hf", "S", "S", "Hf", "S", "S", "Hf", "S", "S", "Hf", "S", "S", "Hf", "S", "S", "Hf", "S", "S", "Hf", "S", "S", "Hf", "S", "S", "Hf", "S", "S", "Hf", "S", "S", "Hf", "S", "S", "Au", "Au", "Au", "Au", "Au", "Au", "Au", "Au", "Au", "Au", "Au", "Au", "Au", "Au", "Au", "Au", "Au", "Au", "Au", "Au", "Au", "Au", "Au", "Au", "Au", "Au", "Au", "Au", "Au", "Au", "Au", "Au", "Au", "Au", "Au", "Au", "Au", "Au", "Au", "Au", "Au", "Au", "Au", "Au", "Au", "Au", "Au", "Au", "Au", "Au", "Au", "Au", "Au", "Au", "Au", "Au", "Au", "Au", "Au", "Au", "Au", "Au", "Au", "Au", "Au", "Au", "Au", "Au", "Au", "Au", "Au", "Au", "Au", "Au", "Au", "Au", "Au", "Au", "Au", "Au", "Au", "Au", "Au", "Au", "Au", "Au", "Au", "Au", "Au", "Au", "Au", "Au", "Au", "Au", "Au", "Au", "Au", "Au", "Au", "Au", "Au", "Au", "Au", "Au", "Au", "Au", "Au", "Au", "Au", "Au", "Au", "Au", "Au", "Au", "Au", "Au", "Au", "Au", "Au", "Au", "Au", "Au", "Au", "Au", "Au", "Au", "Au", "Au", "Au", "Au", "Au", "Au"], "positions_A": [[-22.734, 8.452, 21.597], [-22.726, 10.553, 23.004], [-20.939, 9.523, 20.102], [-24.548, 11.588, 21.572], [-24.556, 13.685, 22.995], [-22.735, 12.67, 20.122], [-26.364, 14.726, 21.542], [-26.368, 16.811, 22.99], [-24.519, 15.807, 20.123], [-28.18, 17.866, 21.558], [-28.176, 19.953, 23.001], [-26.336, 18.938, 20.119], [-19.097, 8.452, 21.558], [-19.099, 10.544, 22.996], [-17.286, 9.501, 20.09], [-20.909, 11.6, 21.57], [-20.903, 13.692, 23.007], [-19.073, 12.641, 20.101], [-22.727, 14.744, 21.598], [-22.718, 16.846, 23.011], [-20.902, 15.786, 20.102], [-24.548, 17.893, 21.603], [-24.535, 19.996, 23.007], [-22.742, 18.947, 20.096], [-15.46, 8.42, 21.544], [-15.45, 10.512, 22.985], [-13.619, 9.442, 20.087], [-17.27, 11.57, 21.584], [-17.262, 13.681, 22.988], [-15.454, 12.582, 20.079], [-19.089, 14.727, 21.584], [-19.085, 16.841, 22.977], [-17.296, 15.746, 20.066], [-20.914, 17.884, 21.571], [-20.915, 19.989, 22.98], [-19.128, 18.923, 20.066], [-11.826, 8.421, 21.578], [-11.825, 10.52, 22.994], [-10.0, 9.476, 20.112], [-13.641, 11.562, 21.559], [-13.644, 13.668, 22.967], [-11.828, 12.608, 20.092], [-15.461, 14.708, 21.533], [-15.473, 16.808, 22.958], [-13.65, 15.764, 20.085], [-17.28, 17.858, 21.517], [-17.288, 19.945, 22.968], [-15.447, 18.908, 20.092], [-0.042, 0.003, 17.491], [-1.776, 6.288, 17.49], [-2.343, 3.41, 17.506], [-2.832, 0.535, 17.424], [-4.112, 9.698, 17.443], [-4.616, 6.819, 17.51], [-5.161, 3.964, 17.446], [-5.609, 1.108, 17.454], [-6.908, 10.242, 17.502], [-7.456, 7.402, 17.46], [-7.947, 4.567, 17.432], [-8.395, 1.727, 17.449], [-9.727, 10.853, 17.457], [-10.261, 8.027, 17.442], [-10.729, 5.184, 17.456], [-11.192, 2.329, 17.453], [-12.539, 11.48, 17.455], [-13.067, 8.639, 17.494], [-13.512, 5.754, 17.433], [-14.016, 2.886, 17.496], [-15.373, 12.066, 17.502], [-15.861, 9.174, 17.44], [-12.882, 1.144, 15.409], [-14.698, 7.437, 15.409], [-15.194, 4.577, 15.409], [-1.156, 1.716, 15.409], [-17.01, 10.87, 15.409], [-2.973, 8.009, 15.409], [-3.468, 5.149, 15.409], [-3.964, 2.288, 15.409], [-5.285, 11.442, 15.409], [-5.78, 8.581, 15.409], [-6.276, 5.721, 15.409], [-6.771, 2.86, 15.409], [-8.092, 12.014, 15.409], [-8.588, 9.153, 15.409], [-9.083, 6.293, 15.409], [-9.578, 3.432, 15.409], [-7.266, 0.0, 15.409], [-11.395, 9.726, 15.409], [-11.891, 6.865, 15.409], [-12.386, 4.005, 15.409], [-10.074, 0.572, 15.409], [-14.203, 10.298, 15.409], [-11.23, 2.288, 13.331], [-13.047, 8.581, 13.331], [-13.542, 5.721, 13.331], [-14.038, 2.86, 13.331], [-15.359, 12.014, 13.331], [-15.854, 9.153, 13.331], [-16.35, 6.293, 13.331], [-2.312, 3.432, 13.331], [-14.533, 0.0, 13.331], [-4.129, 9.726, 13.331], [-4.624, 6.865, 13.331], [-5.12, 4.005, 13.331], [-2.808, 0.572, 13.331], [-6.936, 10.298, 13.331], [-7.432, 7.437, 13.331], [-7.927, 4.577, 13.331], [-5.615, 1.144, 13.331], [-9.744, 10.87, 13.331], [-10.239, 8.009, 13.331], [-10.735, 5.149, 13.331], [-8.422, 1.716, 13.331], [-12.551, 11.442, 13.331], [-9.578, 3.432, 11.253], [-11.395, 9.726, 11.253], [-11.891, 6.865, 11.253], [-12.386, 4.005, 11.253], [-10.074, 0.572, 11.253], [-14.203, 10.298, 11.253], [-14.698, 7.437, 11.253], [-15.194, 4.577, 11.253], [-12.882, 1.144, 11.253], [-17.01, 10.87, 11.253], [-2.973, 8.009, 11.253], [-3.468, 5.149, 11.253], [-1.156, 1.716, 11.253], [-5.285, 11.442, 11.253], [-5.78, 8.581, 11.253], [-6.276, 5.721, 11.253], [-3.964, 2.288, 11.253], [-8.092, 12.014, 11.253], [-8.588, 9.153, 11.253], [-9.083, 6.293, 11.253], [-6.771, 2.86, 11.253], [-7.266, 0.0, 11.253], [-7.927, 4.577, 9.179], [-9.744, 10.87, 9.179], [-10.239, 8.009, 9.179], [-10.735, 5.149, 9.179], [-8.422, 1.716, 9.179], [-12.551, 11.442, 9.179], [-13.047, 8.581, 9.179], [-13.542, 5.721, 9.179], [-11.23, 2.288, 9.179], [-15.359, 12.014, 9.179], [-15.854, 9.153, 9.179], [-1.817, 6.293, 9.179], [-14.038, 2.86, 9.179], [0.0, 0.0, 9.179], [-4.129, 9.726, 9.179], [-4.624, 6.865, 9.179], [-2.312, 3.432, 9.179], [-2.808, 0.572, 9.179], [-6.936, 10.298, 9.179], [-7.432, 7.437, 9.179], [-5.12, 4.005, 9.179], [-5.615, 1.144, 9.179], [-6.276, 5.721, 7.126], [-8.092, 12.014, 7.126], [-8.588, 9.153, 7.126], [-9.083, 6.293, 7.126], [-6.771, 2.86, 7.126], [-7.266, 0.0, 7.126], [-11.395, 9.726, 7.126], [-11.891, 6.865, 7.126], [-9.578, 3.432, 7.126], [-10.074, 0.572, 7.126], [-14.203, 10.298, 7.126], [-14.698, 7.437, 7.126], [-12.386, 4.005, 7.126], [-12.882, 1.144, 7.126], [-17.01, 10.87, 7.126], [-2.973, 8.009, 7.126], [-15.194, 4.577, 7.126], [-1.156, 1.716, 7.126], [-5.285, 11.442, 7.126], [-5.78, 8.581, 7.126], [-3.468, 5.149, 7.126], [-3.964, 2.288, 7.126]]}}], "notes_on_the_results": {"known_limit": "For monolayer HfS₂ on Au(100), the barriers depend on where in the sheet its HSE06 edges are lined up. If r²SCAN+rVV10's potential is read at the face that is away from the contact, in place of the innermost atoms, the electron barrier is about 0.10 eV lower, and the hole barrier as much higher, which is 5% of the sheet's gap. Which reading is the better is untested here, so that is an uncertainty, and not a correction. Both come from the same runs of our DFT code, and differ because the contact doesn't shift the potential evenly through the sheet."}, "run_times": ["starting structure from the learned potential PET-MAD, 2 runs (158 to 180 atoms): 54 to 56 s each on 16 vCPUs (AMD EPYC).", "r²SCAN+rVV10 relaxation in our DFT code, 2 runs (158 to 180 atoms): 1,031 to 2,346 s each on 60 vCPUs (AMD EPYC, Intel Xeon).", "r²SCAN+rVV10 single point in our DFT code, 2 runs (158 to 180 atoms): 364 to 560 s each on 60 vCPUs (Intel Xeon).", "r²SCAN+rVV10 single points on the whole and its two parts in our DFT code, 2 runs (158 to 180 atoms): 342 to 480 s each on 60 vCPUs (AMD EPYC, Intel Xeon)."]}